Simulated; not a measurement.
{"formula": "Y5Pd4Al", "space_group": "P4/mmm", "property": "Bader charges", "method": {"name": "r²SCAN, with Bader's analysis of the density", "program": "our DFT code", "known_error": "In our tests on over 100 crystals, our DFT code's and VASP's mean charges of an element differed by 0.01 e in the median, and by about 0.3 e at most, in perchlorates, where our DFT code's match a calculation with all the electrons."}, "notes": ["Sites are numbered by element in the order of the structure's list, and are given only where an element's atoms differ by 0.05 e or more.", "A Bader charge is not an oxidation state: in a salt it's usually smaller, and in an alloy it also counts how the atoms share the space.", "Our own script averages the atoms' charges, and gives any maximum of the density on a bond between two like atoms of a non-metal or metalloid to those atoms.", "Electrons between the atoms, as in an electride, count as an atom's unless the density has a maximum there."], "structure": {"cell": {"a": 3.505, "c": 17.806}, "sites": [["Y", "1a", 0, 0, 0], ["Y", "2g", 0, 0, 0.1969], ["Y", "2g", 0, 0, 0.3921], ["Pd", "2h", 0.5, 0.5, 0.0985], ["Pd", "2h", 0.5, 0.5, 0.2964], ["Al", "1d", 0.5, 0.5, 0.5]], "relaxed_in": "r²SCAN", "starting_structure": "a calculated one from the Alexandria database"}, "values": {"mean_charges_e": {"Y": 1.6, "Pd": -1.66, "Al": -1.35}, "charges_of_unlike_sites_e": {"Y1": 1.66, "Y2": 1.65, "Y3": 1.52}, "mean_basin_volumes_Å3": {"Y": 15.9, "Pd": 27.5, "Al": 29.1}}, "ground_state": {"method": "r²SCAN", "program": "our DFT code", "energy_above_hull_meV_per_atom": 36, "magnetic_order": "none"}, "run_times": {"this_property": ["Our DFT code, r²SCAN single point with Bader charges (10 atoms, 392 k-points): 29 s on 4 vCPUs (AMD EPYC)."]}}